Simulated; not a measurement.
{"formula": "KMnSnCl5", "space_group": "C2/c", "property": "electric field gradients and quadrupole couplings", "method": {"name": "r²SCAN+U+rVV10 (U = 1.7 eV on Mn)", "program": "dft", "known_error": "In our tests on 74 crystals, none a known magnet or with a U, 83 quadrupole couplings lay typically 10% from the measured ones, but small ones can be far off, and in four salts with nearly degenerate d orbitals Fe's Mössbauer splittings were mostly 1.6 to 3 times too large."}, "notes": ["The gradients are for atoms at rest. Vzz is the tensor's principal value of largest size. A coupling is the size of eQVzz/h, for the isotope's tabulated quadrupole moment Q (Stone, IAEA, INDC(NDS)-0833, 2021). A site's number counts its element's sites in the structure's order.", "Spin–orbit coupling is left out, which can move the gradients at and beside Sn. In our tests it moved some heavy elements' by next to nothing, and Bi's in Bi₂Se₃ by over half.", "The gradients are those of the magnetic state, whose order, uneven filling of the orbitals or slight distortion can give a site a gradient or an asymmetry that the structure's symmetry forbids. Where it makes a site's atoms differ, the largest is given. An NQR line leaves out the hyperfine field of that order, which would split it.", "The remaining notes are on the crystal's structure and ground state.", "In our tests on five chlorides and bromides, the gap in r²SCAN with a U was up to 1.5 eV too narrow.", "r²SCAN+U+rVV10 can choose the wrong magnetic order, or give one to a crystal that really has none."], "caution": "Some of these results are doubtful; see the notes after them.", "structure": {"cell": {"a": 8.874, "b": 12.182, "c": 9.656, "beta": 112.6}, "sites": [["K", "4e", 0, 0.3548, 0.25], ["Mn", "4e", 0, 0.6828, 0.25], ["Sn", "4a", 0, 0, 0], ["Cl", "4e", 0, 0.1042, 0.25], ["Cl", "8f", 0.1335, 0.2073, 0.6305], ["Cl", "8f", 0.1695, 0.4338, 0.947]], "relaxed_in": "r²SCAN+U+rVV10 (U = 1.7 eV on Mn)", "starting_structure": "a calculated one from the Alexandria database"}, "values": {"sites": {"K": {"Vzz_1e21_V_per_m2": 2.06, "asymmetry": 0.1, "isotope": "39K", "quadrupole_coupling_size_MHz": 3.01, "highest_NQR_line_MHz": 1.51}, "Mn": {"Vzz_1e21_V_per_m2": 1.78, "asymmetry": 0.59, "isotope": "55Mn", "quadrupole_coupling_size_MHz": 14.2, "highest_NQR_line_MHz": 4.01}, "Sn": {"Vzz_1e21_V_per_m2": -8.51, "asymmetry": 0.14}, "Cl1": {"Vzz_1e21_V_per_m2": 6.72, "asymmetry": 0.83, "Vzz_axis": "along c", "isotope": "35Cl", "quadrupole_coupling_size_MHz": 13.3, "highest_NQR_line_MHz": 7.36}, "Cl2": {"Vzz_1e21_V_per_m2": 7.08, "asymmetry": 0.61, "Vzz_axis": "at 22° to its shortest bond (to Mn)", "isotope": "35Cl", "quadrupole_coupling_size_MHz": 14.0, "highest_NQR_line_MHz": 7.41}, "Cl3": {"Vzz_1e21_V_per_m2": 7.11, "asymmetry": 0.4, "Vzz_axis": "at 21° to its shortest bond (to Mn)", "isotope": "35Cl", "quadrupole_coupling_size_MHz": 14.0, "highest_NQR_line_MHz": 7.21}}}, "ground_state": {"method": "r²SCAN+U+rVV10", "program": "dft", "energy_above_hull_meV_per_atom": 83, "magnetic_order": "antiferromagnetic"}, "notes_on_the_results": {"notes": ["By Löwdin's projections, Cl1's p orbital along the axis of Vzz holds 1.72 electrons, and the two across it 1.90 each on average; Cl2's p orbital along the axis of Vzz holds 1.79 electrons, and the two across it 1.91 each on average; Cl3's p orbital along the axis of Vzz holds 1.78 electrons, and the two across it 1.92 each on average. These counts move charge from anions to cations, so they compare only between sites with like neighbours, and to about 0.03 electron. In our tests an imbalance of under 0.2 electron followed the gradient poorly.", "Where the asymmetry is near 1, Vzz's sign and axis say little."]}, "run_times": {"this_property": ["r²SCAN+U+rVV10 single point with electric field gradients (16 atoms, 84 k-points, spin-polarised): 50 s on 16 vCPUs (AMD EPYC).", "r²SCAN+U+rVV10 single point (16 atoms, 84 k-points, spin-polarised): 90 s on 16 vCPUs (Intel Xeon).", "Together these used 37 vCPU-minutes."]}}